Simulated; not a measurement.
{"formula": "SiAsTe3", "space_group": "R-3", "property": "point defect", "of": {"defect": "interstitial H"}, "method": {"name": "HSE06 supercell at one k-point, with the atoms held where r²SCAN+rVV10 left them after a search in PBEsol, and corrected for its size", "program": "VASP 6.6.1, with our DFT code for the band gap and the permittivities, and pydefect 0.10.1 for the correction", "known_error": "Hydrogen's levels were 0.09 eV from measured ones on average in eight semiconductors."}, "notes": ["Charges from +1 to −1 were calculated, in a supercell of 50 atoms whose images lie 10.7 Å apart. There, at one mean-value k-point, away from Γ, VASP relaxed 13 defect structures with PBEsol, and then, with r²SCAN+rVV10, the best at each charge that the defect held. A relaxation stops, often at its first step in the second functional, once it is predicted to gain under 4 meV more in the first or 8 meV in the second, and that gain is counted. One that runs out of steps may have up to 50 meV left. The size correction (after Kumagai and Oba) uses a static permittivity of 12 to 66 by axis.", "Only its likeliest places were calculated, so a lower one may have been missed. Only the nearest neighbours are listed, so longer bonds may be left out.", "The remaining notes are on the crystal's structure and ground state.", "Without spin–orbit coupling, a narrow gap in r²SCAN+rVV10 of a compound of Sb, Te, Hg or Tl can be too wide as well as too narrow.", "With spin–orbit coupling a gap in r²SCAN+rVV10 is usually too narrow, so it needn't be nearer the real one than the gap without."], "values": {"host_band_gap_eV": 1.03, "stable_charges": [1, -1], "transition_levels": [{"charges": "+1/-1", "above_valence_band_eV": 0.25, "below_conduction_band_eV": 0.77}]}, "structure": {"cell": {"a": 6.964, "c": 21.235}, "sites": [["Si", "6c", 0, 0, 0.0537], ["As", "6c", 0, 0, 0.3317], ["Te", "18f", 0.0026, 0.3488, 0.9127]], "relaxed_in": "r²SCAN+rVV10", "starting_structure": "a guess, made by putting other elements into another crystal's structure, and relaxing or resizing it with learned potentials"}, "ground_state": {"method": "r²SCAN+rVV10", "program": "our DFT code", "energy_above_hull_meV_per_atom": 2, "magnetic_order": "none"}, "notes_on_the_results": {"notes": ["VASP then ran HSE06 on three of the defect's structures and on the perfect cell, with the atoms held. Those are the states that were stable in r²SCAN or might become so, and the hybrid hasn't tested any other charge. The valence-band top is the perfect cell's highest level, moved by r²SCAN's step from its k-point to the true top, and the gap of 1.0 eV is HSE06's by our DFT code. These values leave out spin–orbit coupling, which narrows the ground state's gap by 0.11 eV.", "As the Fermi level rises through the gap, the defect's charge goes from +1 to −1. (+1/−1) lies 0.25 eV above the valence-band top and 0.77 eV below the conduction-band bottom. It takes more than one electron at once (negative U), and there the charge 0 lies 0.25 eV higher by a hydrogen-like estimate.", "Counting from the valence-band top, the study from r²SCAN+rVV10's energies, in the same gap, has (+1/−1) at 0.21 eV.", "At a charge of +1, it has 2 Te at 1.82 to 2.14 Å. At a charge of −1, it has 1 Si at 1.48 Å."]}, "run_times": {"this_property": ["Our DFT code, r²SCAN single point, 2 runs (10 atoms): 8 s (50 k-points) and 16 s (162 k-points) on 4 vCPUs (AMD EPYC).", "Our DFT code, r²SCAN single point with band energies, 2 runs (10 atoms, 98 k-points): 9 s (bands at 89 k-points) and 10 s (bands at 67 k-points) on 16 vCPUs (AMD EPYC).", "Our DFT code, r²SCAN single point with band energies, 3 runs (10 atoms): from 6 s (81 k-points, bands at 4 k-points) to 18 s (98 k-points, bands at 45 k-points) on 4 vCPUs (AMD EPYC), summing to 37 s.", "Our DFT code, HSE06 single point with band energies (10 atoms, 4×4×4 k-mesh, bands at 2 k-points): 3.4 min on 16 vCPUs (Intel Xeon).", "Our DFT code, r²SCAN DFPT Γ-point phonons, permittivity and Born charges with their ground state (10 atoms, 98 k-points, further k-points of its own for the field's response): 1.9 min on 16 vCPUs (AMD EPYC).", "pydefect, finite-size charge corrections, 15 runs: 2 to 4 s each on 4 vCPUs (AMD EPYC), summing to 48 s.", "Its runs, timed or not, include those on the perfect crystal, and the semilocal search for the defect's structures."]}}